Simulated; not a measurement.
{"subject": "Diffusion of one Mo adatom on one layer of pseudomorphic Ta on Mo(110)", "series": ["Adatoms on one layer of pseudomorphic Ta on Mo(110), in which the adatom changes", "Mo adatoms on Mo(110), with a pseudomorphic cap beneath them, in which the cap changes"], "substrate": "The cell has Mo₄₈Ta₁₆ and one adatom, in 10.89 × 10.89 Å at 109°, and is 22.2 Å high. It was cut from the bcc crystal (a = 3.143 Å in r²SCAN+rVV10), with close-packed rows along x, and its lowest 32 atoms are held. The added element's arrangement is a chosen model, begun on the sites that continue the metal's own stacking, and wasn't compared with others, such as mixed, clustered or misfitted ones. The clean slab was relaxed in each semilocal method, also from one random shake, which found nothing lower by over 0.02 eV. No other reconstruction was tried, whatever the real face does.", "method": {"r²SCAN+rVV10": "Plane-wave PAW in the DFT code, with a cutoff of 450 eV (the middle of a smooth one), 3 × 3 k-points centred on Γ, Gaussian smearing of 0.15 eV extrapolated to zero, and a dipole correction. Spin is collinear, with a free moment. Each site and saddle is converged to 0.03 eV/Å on DFT's own forces, and each saddle's DFT curvature along its path is negative or nearly zero, unless a doubt says otherwise. Forces had an SCF tolerance of 1e-6 eV an atom, which is looser than the default. Each energy had the default, and the program's search for lower electronic states.", "PBEsol": "Converged in the same way at its own lattice constant (-0.4%), with a cutoff of 420 eV. Its points began at r²SCAN+rVV10's, and it had no search of its own for other sites or paths.", "RPBE": "Converged in the same way at its own lattice constant (+1.0%), with a cutoff of 420 eV. Its points began at r²SCAN+rVV10's, and it had no search of its own for other sites or paths.", "search": "The learned potential PET-MAD-S v1.6.0 and then PET-OMat-S v1.0.0, corrected to this case's 9 r²SCAN+rVV10 points, proposed the structures. From 6 unlike places it found 1 site and traced 2 paths between sites, and 2 exchanges with one surface atom, of which DFT followed the lowest if it came within about 0.6 eV of the hops. Every energy here is DFT's, but which sites a saddle joins, and the stability of each point in other directions, rest on that corrected potential. An exchange that DFT didn't follow can still end far below the adatom's lowest site.", "left_out": "The energies have no zero-point or thermal part, and no spin–orbit coupling. The cell is neutral, and the surface has no defects but those named."}, "known_errors": ["No measurement on a strained, capped, alloyed or partly covered metal was compared. Against 87 measured barriers on flat faces, mostly of metals, r²SCAN+rVV10's median error is 26% (0.08 eV), more often too high than too low, which misses our mark of 20%. Between cases that share an adatom or a substrate and differ by over 0.1 eV, it has the right order in 169 of 186 pairs, with a mean error of 47% of the mean difference. The measurements have errors too, and those of different laboratories sometimes differ severalfold. On the 67 that all three have, the median errors are 25% in r²SCAN+rVV10, 26% in PBEsol and 19% in RPBE.", "Against 26 measured adsorption energies of metal atoms, nearly all on metals, r²SCAN+rVV10's median error is 26% (0.53 eV; always guessing the measured median gives 15%), and it binds too strongly in 21. That misses our mark of 10%.", "A harder search from other starts, begun on another potential, was made for 24 random cases of this sort. It changed none of 31 barriers by over 0.03 eV, and 2 more had a value in only one of the searches. Rearranged structures are only met by chance, and it met one over 0.1 eV below the usual search's lowest in 1 of those cases. In one its lowest site was 1.6 eV (20%) higher.", "In 15 random cases on flat metals, two more layers with a finer k-mesh and more vacuum changed barriers by a mean of 0.01 eV (2% of their mean size) and at most 0.03 eV, and adsorption energies by a mean of 0.04 eV (1% or less of their mean size) and at most 0.14 eV. In 1 case the larger cell gave no barrier. In one more the two cells' lowest sites were unlike structures, 2.8 eV apart.", "In 11 random cases on flat metals, a wider cell changed barriers by a mean of 0.01 eV (3% of their mean size) and at most 0.07 eV, and adsorption energies by a mean of 0.04 eV (1% of their mean size) and at most 0.11 eV. In one more the two cells' lowest sites were unlike structures, 1.1 eV apart."], "meanings": "An adsorption energy is from the clean slab and the free atom, and is negative where the atom binds. A barrier for hopping is the highest saddle on the lowest route that was found from the adatom's lowest site to a copy of it, less that site's energy. A structure counts as rearranged, and not as a site, if an atom of the slab has left its place, or if the adatom lies over 2 Å below where it would touch the slab from above (by covalent radii).", "energies_eV": {"barrier for hopping, in the easiest direction": {"r²SCAN+rVV10": 0.454, "PBEsol": 0.499, "RPBE": 0.479}, "adsorption energy": {"r²SCAN+rVV10": -4.279, "PBEsol": -5.296, "RPBE": -4.171}}, "agreement_between_methods": ["The barrier for hopping spans 0.045 eV among these 3 methods, or 9% of their mean size.", "The adsorption energy spans 1.125 eV among these 3 methods, or 25% of their mean size.", "They agree on the sign of each energy that more than one of them gives."], "rates_per_second": {"about": "At 25, 100, 250 and 400 °C, for crossing one copy of that saddle from the site that its barrier counts from, by transition-state theory with no tunnelling or recrossing. Every method takes r²SCAN+rVV10's prefactors, which treat the adatom alone, on a held slab, as a quantum harmonic oscillator. The prefactors haven't been checked against measurements, and an error of 0.1 eV in a barrier changes a rate 49-fold at 25 °C and 5.6-fold at 400 °C.", "hopping, in the easiest direction": {"prefactor": "2.4e12, 2.4e12, 2.4e12, 2.4e12 (from vibrations of 1.8, 4.0 and 6.6 THz at the site, and 3.5 and 5.9 THz across the saddle)", "r²SCAN+rVV10": "5.1e4, 1.8e6, 1.0e8, 9.4e8", "PBEsol": "8.8e3, 4.3e5, 3.7e7, 4.3e8", "RPBE": "1.9e4, 8.0e5, 5.7e7, 6.1e8", "fastest_over_slowest": "5.8, 4.1, 2.7, 2.2"}}, "routes_in_r²SCAN+rVV10": {"barrier for hopping, in the easiest direction": "Routes of this height span the whole plane. On the corrected potential one of them has 1 move, of 2.7 Å, and advances by (0.9, -2.6) Å."}, "sites_and_saddles_in_r²SCAN+rVV10": {"lowest site": {"place": "a long bridge (the lattice's own site)", "nearest_neighbours_A": "2 Ta at 2.50, 2 Ta at 2.81", "height_over_the_clean_slab's_outermost_atom_A": 1.87, "most_displaced_atom_of_the_slab": "Ta, by 0.12 Å", "adatom's_Bader_charge_e": -0.44, "adatom's_Hirshfeld_moment_muB": 0.0, "change_in_the_work_function_eV": -0.39, "atoms_around_the_adatom_A": "Mo 0.00 0.00 0.00; Ta 0.93 1.31 -1.92; Ta -0.93 -1.31 -1.92; Ta -1.80 1.27 -1.75; Ta 1.80 -1.27 -1.75; Mo 0.00 0.00 -4.15"}, "saddle of the hop": {"energy_over_the_lowest_site_eV": 0.454, "place": "a short bridge", "nearest_neighbours_A": "2 Ta at 2.47", "height_over_the_clean_slab's_outermost_atom_A": 1.96, "most_displaced_atom_of_the_slab": "Ta, by 0.11 Å", "adatom's_Bader_charge_e": -0.36, "adatom's_Hirshfeld_moment_muB": 1.14, "cell's_moment_muB": 0.89, "change_in_the_work_function_eV": -0.45, "adatom's_rough_share_of_the_motion_along_the_path": 0.97, "atoms_around_the_adatom_A": "Mo 0.00 0.00 0.00; Ta -1.42 -0.01 -2.01; Ta 1.42 0.01 -2.01; Ta -0.42 -2.50 -1.87; Ta 0.42 2.50 -1.87; Ta 2.29 -2.57 -1.92; Ta -2.29 2.58 -1.92"}}, "clean_surface": {"work_function_eV": {"r²SCAN+rVV10": 4.97, "PBEsol": 4.87, "RPBE": 4.64}, "top_layer's_d_band_centre_from_the_Fermi_level_eV": {"r²SCAN+rVV10": {"Ta": 1.08}}}, "free_atom": {"moment_muB": {"r²SCAN+rVV10": 6.0, "PBEsol": 6.0, "RPBE": 6.0}}, "run_times": ["r²SCAN+rVV10 relaxation of a bulk metal in the DFT code (1 atoms): 9 s on 8 vCPUs (AMD EPYC).", "r²SCAN+rVV10 relaxation of a clean slab (64 atoms): 520 s on 16 vCPUs (AMD EPYC).", "search for sites and paths on the learned potential PET-MAD-S v1.6.0 (65 atoms): 163 s on 8 vCPUs (AMD EPYC).", "r²SCAN+rVV10 single points that steer the search in the DFT code, 2 runs (65 atoms): 189 to 479 s each on 16 vCPUs (AMD EPYC).", "search for sites and paths on the learned potential PET-OMat-S v1.0.0, corrected to the DFT points so far, 3 runs (65 atoms): 136 to 277 s each on 8 vCPUs (AMD EPYC).", "r²SCAN+rVV10 points that settle a minimum, and its search for lower states, in the DFT code (65 atoms): 653 s on 16 vCPUs (AMD EPYC).", "r²SCAN+rVV10 points that settle a saddle, and its search for lower states, in the DFT code (65 atoms): 1,407 s on 16 vCPUs (AMD EPYC).", "r²SCAN+rVV10 single point of a clean slab, with the search for lower states, in the DFT code (64 atoms): 601 s on 16 vCPUs (AMD EPYC).", "r²SCAN+rVV10 states of a free atom in the DFT code (1 atoms): 25 s on 8 vCPUs (AMD EPYC).", "r²SCAN+rVV10 single points for the adatom's vibrations in the DFT code, 2 runs (65 atoms): 238 to 538 s each on 16 vCPUs (AMD EPYC).", "PBEsol relaxation of a bulk metal in the DFT code (1 atoms): 7 s on 8 vCPUs (AMD EPYC).", "PBEsol relaxation of a clean slab, 2 runs (64 atoms): 19 to 266 s each on 16 vCPUs (AMD EPYC).", "PBEsol single point of a clean slab, with the search for lower states, in the DFT code (64 atoms): 254 s on 16 vCPUs (AMD EPYC).", "PBEsol states of a free atom in the DFT code (1 atoms): 10 s on 8 vCPUs (AMD EPYC).", "PBEsol points that settle a minimum, and its search for lower states, in the DFT code (65 atoms): 330 s on 16 vCPUs (AMD EPYC).", "PBEsol points that settle a saddle, and its search for lower states, in the DFT code (65 atoms): 429 s on 16 vCPUs (AMD EPYC).", "RPBE relaxation of a bulk metal in the DFT code (1 atoms): 7 s on 8 vCPUs (AMD EPYC).", "RPBE relaxation of a clean slab, 2 runs (64 atoms): 15 to 262 s each on 16 vCPUs (AMD EPYC).", "RPBE single point of a clean slab, with the search for lower states, in the DFT code (64 atoms): 332 s on 16 vCPUs (AMD EPYC).", "RPBE states of a free atom in the DFT code (1 atoms): 9 s on 8 vCPUs (AMD EPYC).", "RPBE points that settle a minimum, and its search for lower states, in the DFT code (65 atoms): 316 s on 16 vCPUs (AMD EPYC).", "RPBE points that settle a saddle, and its search for lower states, in the DFT code (65 atoms): 557 s on 16 vCPUs (AMD EPYC)."]}